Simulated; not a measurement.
{"formula": "KV(SO4)2", "space_group": "R-3", "property": "lattice thermal conductivity", "of": {"temperature_K": 600}, "method": {"name": "the phonons' Boltzmann equation with three-phonon, four-phonon and isotope scattering but none by spins, and wave-like tunnelling between branches, on forces from r²SCAN+U", "program": "The DFT code, phono3py 4.13 and FourPhonon 1.3, with our own scripts for the force constants", "known_error": "In our test of r²SCAN near 300 K on 7 crystals with such strongly damped phonons, it was typically a factor of 1.4 from the measured value, and mostly too low. None of those was a metal or a magnet, or held hydrogen."}, "notes": ["The crystal is taken as perfectly ordered, and any mixing of its elements on one kind of site, as in a solid solution, would usually lower the conductivity, and greatly if their masses differ widely.", "The conductivity is a mean over directions, for the perfect lattice as it is at 0 K, whether or not that survives to this temperature.", "The force constants were fitted to the forces in 118 randomly displaced supercells, with Born charges found by perturbation theory with PBEsol+U, on the crystal as relaxed in that, with a U of 2.4 eV on V.", "The forces are those of the ferromagnetic state that was calculated, at 0 K. Heat that the spins carry is left out, and so is their scattering of phonons. That scattering would lower the lattice's part, above all where the spins are disordered. In our test at 300 K, MnF₂, MnO and MnTe, and NiO and Fe₂O₃ with a U, came out at 0.7 to 1.4 times their measured conductivities, but Cr₂O₃ at 3.4 times.", "The strongest bonds set the cubic forces' share, which says little of a loosely held atom.", "The carriers' medians are weighted by the heat that each mode carries, and that of the free path needn't be the product of the other two. These medians follow whichever modes still carry the heat, so more scattering can raise them.", "The carriers' speed along a direction is only its part that way, and the figures that name no direction are of the mean.", "Branches are counted from the lowest at each wavevector.", "The phonons' mesh has 729 wavevectors, and a listed mode's share of the heat is that of all its equivalent wavevectors together. The modes nearest Γ also stand for the longer waves that the mesh misses, so their shares, and those of the lowest frequencies, depend on the mesh. The four-phonon rates are sampled at random, so the lifetime and share of a mode that is scattered mostly that way can be far off.", "Tunnelling between branches is in the conductivity, and is left out of the shares of the heat and of the medians.", "An element's sites are numbered in the order in which the structure lists them.", "The heat capacity and the diffusivity too are the vibrations' alone.", "Wavevectors q are in the reciprocal axes of the conventional cell.", "The remaining notes are on the crystal's structure and ground state.", "In our tests on oxides, the gap in r²SCAN with a U missed measured ones by 0.5 eV on average, and was about as often too wide as too narrow.", "r²SCAN+U can choose the wrong magnetic order, or give one to a crystal that really has none."], "caution": "Some of these results are doubtful; see the notes after them.", "structure": {"cell": {"a": 4.805, "c": 23.699}, "sites": [["K", "3a", 0, 0, 0], ["V", "3b", 0, 0, 0.5], ["S", "6c", 0, 0, 0.2381], ["O", "6c", 0, 0, 0.2993], ["O", "18f", 0.0287, 0.3902, 0.8834]], "relaxed_in": "r²SCAN+U (U = 1 eV on V)", "starting_structure": "a calculated one from the Materials Project"}, "values": {"conductivity_W_per_m_K": 1.4, "conductivity_by_axis_W_per_m_K": {"a": 1.8, "b": 1.8, "c": 0.71}, "isotopically_pure_conductivity_W_per_m_K": 1.4, "conductivity_in_100_nm_grains_W_per_m_K": 1.3, "conductivity_by_axis_within_one_100_nm_grain_W_per_m_K": {"a": 1.7, "b": 1.7, "c": 0.66}, "frequency_below_which_heat_is_carried_in_100_nm_grains_cm-1": {"50%": 89, "90%": 450}, "percent_of_heat_by_the_lowest_three_branches_in_100_nm_grains": 50, "lattice_thermal_diffusivity_mm2_per_s": 0.52, "isochoric_heat_capacity_MJ_per_m3_K": 2.7, "heat_carriers": {"median_free_path_nm": 1.8, "median_speed_km_per_s": 2.8, "median_lifetime_ps": 0.75, "percent_of_heat_capacity_that_carries_half_the_heat": 2.7}, "heat_carriers_along_the_best_direction": {"median_speed_km_per_s": 2.3, "median_lifetime_ps": 0.7, "percent_of_heat_capacity_that_carries_half_the_heat": 1.9}, "heat_carriers_along_the_worst_direction": {"median_speed_km_per_s": 1.5, "median_lifetime_ps": 1.2, "percent_of_heat_capacity_that_carries_half_the_heat": 0.56}, "frequency_below_which_heat_is_carried_cm-1": {"50%": 81, "90%": 399}, "percent_of_heat_by_frequency_cm-1": {"0 to 200": 71, "200 to 400": 19, "400 to 600": 3, "600 to 800": 1, "800 to 1000": 0, "1000 to 1200": 5, "over 1200": 1}, "percent_of_heat_by_branch": {"1": 18, "2": 20, "3": 16, "4": 5, "5": 3, "6": 3, "7 to 36": 36}, "modes_that_carry_the_most_heat": [{"branch": 2, "at": "q = (1/9, 0, 1/3)", "equivalent_wavevectors": 6, "frequency_cm-1": 33, "speed_km_per_s": 3.3, "lifetime_ps": 12, "percent_of_heat": 5.5}, {"branch": 3, "at": "q = (0, 1/9, 1/3)", "equivalent_wavevectors": 6, "frequency_cm-1": 50, "speed_km_per_s": 5.0, "lifetime_ps": 3.0, "percent_of_heat": 3.0}, {"branch": 2, "at": "q = (1/9, 0, 0)", "equivalent_wavevectors": 6, "frequency_cm-1": 34, "speed_km_per_s": 3.8, "lifetime_ps": 4.1, "percent_of_heat": 3.0}, {"branch": 3, "at": "q = (1/9, 0, 0)", "equivalent_wavevectors": 6, "frequency_cm-1": 49, "speed_km_per_s": 5.4, "lifetime_ps": 2.0, "percent_of_heat": 2.8}, {"branch": 1, "at": "q = (1/9, 0, 1/3)", "equivalent_wavevectors": 6, "frequency_cm-1": 23, "speed_km_per_s": 2.5, "lifetime_ps": 9.4, "percent_of_heat": 2.5}, {"branch": 1, "at": "q = (0, 0, 1/3)", "equivalent_wavevectors": 2, "frequency_cm-1": 14, "speed_km_per_s": 2.9, "lifetime_ps": 30, "percent_of_heat": 1.9}, {"branch": 1, "at": "q = (1/9, 0, 0)", "equivalent_wavevectors": 6, "frequency_cm-1": 26, "speed_km_per_s": 3.1, "lifetime_ps": 3.6, "percent_of_heat": 1.7}, {"branch": 2, "at": "q = (1/9, 0, 2/3)", "equivalent_wavevectors": 6, "frequency_cm-1": 38, "speed_km_per_s": 2.9, "lifetime_ps": 6.0, "percent_of_heat": 1.5}], "heat_capacity_weighted_anharmonic_linewidth_percent_of_frequency": 6.6, "that_linewidth_without_four_phonon_scattering_percent": 3.6, "cubic_forces_at_classical_thermal_displacements_percent_of_harmonic": 19, "four_phonon_percent_of_heat_carrying_phonons_scattering": 29, "tunnelling_percent_of_conductivity": 35}, "ground_state": {"method": "r²SCAN+U", "program": "dft", "energy_above_hull_meV_per_atom": 0, "magnetic_order": "ferromagnetic", "kind_of_order_is_decided_in_this_method": false}, "notes_on_the_results": {"notes": ["The conductivity would be 39% higher without four-phonon scattering, and unchanged in the relaxation-time approximation.", "Our own correction for the longest sound waves, which phono3py's mesh samples poorly, gives 6% of the conductivity.", "The grains' walls are taken to scatter every phonon. The conductivity in grains includes 0.49 W/(m K) of tunnelling, which was calculated again with the walls' scattering added to the modes' widths. The values by axis within one grain include tunnelling.", "Tunnelling isn't calculated again for the mean values without four-phonon scattering and with one isotope of each element, but is held at 0.49 W/(m K).", "By the fitted force constants, the lowest optical mode at Γ is 88 cm⁻¹, moving the atoms mostly along c, with 85% of its kinetic energy on K; and the lowest mode of the waves that double the cell, at q = (0, 0, 3/2), is 40 cm⁻¹, moving the atoms mostly along c, with 52% of its kinetic energy on O (40% on O2 and 13% on O1), 27% on S and 21% on V. A mode can be low because its atoms are heavy, so these shares needn't show which atom is held most loosely.", "At 600 K its phonons are strongly damped. Heat then also shifts their frequencies, which is left out, and can change the value by a third or more.", "A separate calculation of its harmonic spectrum, by frozen waves, found no imaginary mode at its own wavevectors.", "The remaining notes are on the crystal's structure and ground state.", "The magnetic order is undecided, since the lowest states are too close to rank with confidence."]}, "run_times": {"this_property": ["Drawing of randomly displaced supercells: 2 s on 4 vCPUs (Intel Xeon).", "r²SCAN+U single point, 122 runs (spin-polarised): from 12 s (36 atoms, 2×2×2 k-mesh) to 1.9 min (60 atoms, 30 k-points) on 16 vCPUs, summing to 52 min.", "PBEsol+U single point, 5 runs (12 atoms, spin-polarised): from 5 s (32 k-points, light settings) to 13 s (256 k-points) on 4 vCPUs (AMD EPYC), summing to 37 s.", "PBEsol+U search for the lowest filling of the orbitals, 2 runs (12 atoms, 25 k-points, spin-polarised, light settings): 4 to 12 s each on 4 vCPUs (AMD EPYC).", "PBEsol+U relaxation (12 atoms, 64 k-points, spin-polarised, 7 steps): 12 s on 4 vCPUs (AMD EPYC).", "PBEsol+U single point with band energies (12 atoms, 256 k-points, bands at 69 k-points, spin-polarised): 10 s on 16 vCPUs (AMD EPYC).", "PBEsol+U single point with band energies (12 atoms, 256 k-points, bands at 26 k-points, spin-polarised): 15 s on 4 vCPUs (AMD EPYC).", "PBEsol+U DFPT permittivity and Born charges with their ground state (12 atoms, 108 k-points, further k-points of its own for the field's response, spin-polarised): 22 s on 16 vCPUs (AMD EPYC).", "phono3py and FourPhonon, phonon Boltzmann transport with three-phonon scattering and randomly sampled four-phonon processes, after a fit of force constants to given forces (12 atoms, 729 three-phonon q-points): 4.4 min on 16 vCPUs (AMD EPYC).", "Together these used 15 vCPU-hours."]}}